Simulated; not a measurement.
{"title": "Later ligand exchange, on α-cristobalite SiO₂(101) with 4.9 single silanols per nm²: first BCl₃ binds at O–H and loses Cl as HCl; and in this step the grafted group loses Cl as HCl to another O–H", "sort": "later ligand exchange", "process": "Steps of this sort occur in a precursor's half-cycle of atomic layer deposition. These molecules and this surface are one of many combinations that were calculated for comparison, and need not be a working process.", "equation": "O–H* + O–BCl₂* → (O)₂BCl* + HCl", "notation": "A star marks what is bound to the surface. The atoms before a grafted atom count the surface's hydrogens that its ligands have taken, and it may be bonded to more.", "surface": "α-cristobalite SiO₂(101) with 4.9 single silanols per nm², carrying the product of O–H* + BCl₃ → O–BCl₂* + HCl. Its B atom is bonded to one O of the face's own", "molecules": ["BCl₃, boron trichloride", "HCl, hydrogen chloride"], "series": [{"series": "on several surfaces: first BCl₃ binds at X–H and loses Cl as HCl; and in this step the grafted group loses Cl as HCl to another X–H", "what_changes": "the surface", "here": "α-cristobalite SiO₂(101) with 4.9 single silanols per nm²"}, {"series": "on α-cristobalite SiO₂(101) with 4.9 single silanols per nm²: first MCl₃ binds at O–H and loses Cl as HCl; and in this step the grafted group loses Cl as HCl to another O–H", "what_changes": "the central atom M", "here": "B"}, {"series": "on α-cristobalite SiO₂(101) with 4.9 single silanols per nm²: BCl₃ loses one Cl after another, the first as it arrives from the gas", "what_changes": "the number of ligands already lost", "here": 1}], "method": {"slab": "The slab was cut from the bulk crystal, with two sheets of tetrahedra. Its lowest layers are held at the bulk's places, and their cut bonds are capped with H. Its top was annealed with the learned potential PET-MAD-S 1.6, and r²SCAN+rVV10 then chose among several forms. The cell has r²SCAN+rVV10's own lattice constants. For this record DFT relaxed all but the 40 held atoms of the slab's 114 (BSi₃₂H₁₅O₆₄Cl₂), in a periodic cell of 12.86 by 12.86 Å at 99° (1.63 nm²) that is 22.5 Å high.", "dft": "Plane-wave PAW DFT in our DFT code, with a cutoff of 540 eV (around which the plane waves fade out), the Γ point alone, Gaussian smearing of 0.01 eV and a dipole correction. Each gas is one molecule in a box, at the same cutoff. Structures were converged on r²SCAN+rVV10's own forces, to 0.03 eV/Å unless a doubt says otherwise, by our optimiser, in which a learned potential only chooses the next point. Each energy is then a single point with a search for lower electronic states, magnetic ones included. The values in HSE06-D3(BJ), rev-vdW-DF2, RPBE and ωB97M-V are such single points on r²SCAN+rVV10's structures, and not those methods' own minima or saddles. RPBE has no dispersion term, so can put a state that dispersion binds, as it does a large adsorbed molecule, far too high.", "search": "Paths were searched with the potential PET-MAD (PET-MAD-S 1.6, learned from r²SCAN without spin), with D3(BJ) added. From 10 choices of reacting atoms it relaxed 207 poses with the bonds half made, tried to climb from 32 of them to saddles, and drove the bonds from 20 other starts, and found 40 paths, repeats included. The choices were of these sorts: at an OH bonded to one Si, with that group's own hydrogen; at an OH bonded to one Si, with the proton of a neighbour, an OH bonded to one Si. A second learned potential made 162 further searches for saddles. The path that is given began as the second potential's proposal. 6 of the lowest paths were then tried in DFT. The record gives one that runs downhill from the gas if there is one, and otherwise the lowest, preferring those without side reactions. Each saddle has a negative curvature in DFT, and was followed down on both sides. A lower path, or another reaction altogether, may exist.", "clusters": "A value “on a cluster” is the slab's in ωB97M-V, plus the named method's less ωB97M-V's on H9BCl2O3Si2, which is cut from each structure around the reacting atoms, with H on its 7 cut bonds. A gas is its own cluster. Those runs are our DFT code's, all-electron and scalar-relativistic, with the functionals in x2c-TZVPPall with added diffuse functions, and with no counterpoise correction. CCSD(T) is on restricted Hartree–Fock orbitals, with a frozen core and frozen natural orbitals, in x2c-TZVPPall, and MP2 adds the step to x2c-QZVPPall with diffuse functions, without extrapolating. Whatever the cluster leaves out, such as most of a molecule's binding by dispersion, stays the hybrid's. As a test of the cut, the change from r²SCAN+rVV10 to ωB97M-V in the barrier differs by 0.02 eV between cluster and slab, or 3% of that value.", "zero_point_terms": "They are harmonic, from the vibrations of 10 atoms at and around the reacting bonds, with all the others held. Each is for r²SCAN+rVV10's own states, and needn't suit a method whose value is between others.", "warnings": "The optimiser's points go through the program's interface for dynamics, which can warn of a trajectory's energy whenever the search jumps to an unrelated structure. A real change of electronic state at a given structure shows against its single point, and is then listed as a doubt."}, "known_errors": ["This sort of step missed our check against measurements. Against 4 measured apparent activation energies, of silanes with silica's OH and of water with Al–CH₃, with zero-point terms added, r²SCAN+rVV10 was off by 0.27 eV on average (31% of their mean size), and too low in 2. On the same structures the error was 0.26 eV (30%) in HSE06-D3(BJ), 0.28 eV (33%) in rev-vdW-DF2, 0.48 eV (56%) in RPBE. Of 5 differences over 0.3 eV between those cases, r²SCAN+rVV10 had the right sign in 3, and was off by 0.45 eV (55%) on average. One reference was measured in supercritical CO₂, and one is our slope through two measured rates. No barrier of a metal precursor, or on a nitride, was checked. As a rough test of energies, one molecule's ligand exchanges in r²SCAN+rVV10 released this share of a whole cycle's measured heat, which includes the film's condensation: 72% for Al₂O₃.", "In 97 random steps of this kind, searched with one potential, a second search with twice the tries found a path more than 0.1 eV lower, or one with no barrier, in 16, where barriers averaged 0.9 eV. Three slower ones hadn't ended, and neither search can find a mechanism that wasn't among its routes.", "On our structures, mostly of non-metals, VASP's single points repeated 133 of r²SCAN+rVV10's barriers to 0.008 eV on average (1% of their mean size), and 159 reaction energies to 0.012 eV (1%). A finer k-mesh moved such values by under 0.01 eV on average (under 1%), and by 0.17 eV at most.", "Energies are electronic ones, extrapolated to no smearing, with no zero-point, thermal or entropy terms and no spin–orbit coupling. They hold for this slab and coverage, and the slab's size wasn't varied for this case."], "reacting_bonds": {"site_and_mechanism": "at an OH bonded to one Si, with the proton of a neighbour, an OH bonded to one Si", "bonds_to_form": ["H101–Cl114", "B112–O104"], "bonds_to_break": ["O97–H101"], "pairs_that_the_search_drew_together": ["H108–O97"], "bonds_free_to_break_or_stay": ["B112–Cl114", "O104–H108"]}, "outcome": "One saddle was found on the path.", "values": [{"quantity": "barrier", "definition": "The energy of the saddle less that of the surface before the step.", "eV": {"r²SCAN+rVV10": 0.79, "CCSD(T) on a cluster": 0.92, "HSE06-D3(BJ)": 0.85, "rev-vdW-DF2": 0.74, "RPBE": 1.11, "ωB97M-V": 0.88}, "agreement": "The slab's 4 methods with dispersion span 0.14 eV, or 18% of r²SCAN+rVV10's value.", "zero_point_term_to_add_eV": {"r²SCAN+rVV10": -0.04}}, {"quantity": "reverse barrier", "definition": "The energy of the saddle less that of the path's end.", "eV": {"r²SCAN+rVV10": 0.67, "CCSD(T) on a cluster": 0.82, "HSE06-D3(BJ)": 0.71, "rev-vdW-DF2": 0.64, "RPBE": 0.91, "ωB97M-V": 0.77}, "agreement": "The slab's 4 methods with dispersion span 0.13 eV, or 19% of r²SCAN+rVV10's value.", "zero_point_term_to_add_eV": {"r²SCAN+rVV10": 0.01}}, {"quantity": "reaction energy", "definition": "The energy of the products apart less that of the surface before the step. It's negative where the step releases energy. The surface after was relaxed from this path's end, and may not be in its lowest form.", "eV": {"r²SCAN+rVV10": 0.52, "CCSD(T) on a cluster": 0.44, "HSE06-D3(BJ)": 0.53, "rev-vdW-DF2": 0.44, "RPBE": 0.19, "ωB97M-V": 0.46}, "agreement": "The slab's 4 methods with dispersion agree on the sign, and span 0.09 eV, or 17% of r²SCAN+rVV10's value. RPBE, without dispersion, has the same sign as r²SCAN+rVV10.", "zero_point_term_to_add_eV": {"r²SCAN+rVV10": -0.12}}, {"quantity": "reaction energy before anything leaves", "definition": "The energy of the path's end less that of the surface before the step.", "eV": {"r²SCAN+rVV10": 0.12, "CCSD(T) on a cluster": 0.1, "HSE06-D3(BJ)": 0.14, "rev-vdW-DF2": 0.1, "RPBE": 0.2, "ωB97M-V": 0.11}, "agreement": "The slab's 4 methods with dispersion agree on the sign, and span 0.04 eV, or 33% of r²SCAN+rVV10's value. RPBE, without dispersion, has the same sign as r²SCAN+rVV10.", "zero_point_term_to_add_eV": {"r²SCAN+rVV10": -0.06}}, {"quantity": "desorption energy of what leaves", "definition": "The energy of the products apart less that of the path's end. It includes the surface's relaxation afterwards, and no barrier to it was searched for.", "eV": {"r²SCAN+rVV10": 0.4, "CCSD(T) on a cluster": 0.34, "HSE06-D3(BJ)": 0.38, "rev-vdW-DF2": 0.35, "RPBE": -0.01, "ωB97M-V": 0.35}, "agreement": "The slab's 4 methods with dispersion agree on the sign, and span 0.05 eV, or 13% of r²SCAN+rVV10's value.", "zero_point_term_to_add_eV": {"r²SCAN+rVV10": -0.06}}], "rate_constants": {"about": "log₁₀ of rates in s⁻¹ over one saddle at one site, by harmonic transition-state theory. Each takes its method's energies, and r²SCAN+rVV10's quantum vibrations of the atoms that the zero-point terms cover, with those under 50 cm⁻¹ raised to that. The spread is that of the methods with dispersion. It isn't the whole error, since tunnelling, other paths, anharmonic motion and the other atoms' entropy are left out. None is given where a barrier is too low for the theory, or from a molecule that the method binds by under 3kT. They haven't been checked against measurements, and aren't rates of growth or etching.", "tables": [{"of": "From the surface before the step over the saddle.", "rates": [{"celsius": 100, "log10_per_second": {"r²SCAN+rVV10": 1.0, "CCSD(T) on a cluster": -0.8, "HSE06-D3(BJ)": 0.2, "rev-vdW-DF2": 1.7, "RPBE": -3.4, "ωB97M-V": -0.2}, "spread_in_decades": 2.5}, {"celsius": 200, "log10_per_second": {"r²SCAN+rVV10": 3.0, "CCSD(T) on a cluster": 1.6, "HSE06-D3(BJ)": 2.4, "rev-vdW-DF2": 3.5, "RPBE": -0.5, "ωB97M-V": 2.0}, "spread_in_decades": 1.9}, {"celsius": 300, "log10_per_second": {"r²SCAN+rVV10": 4.3, "CCSD(T) on a cluster": 3.2, "HSE06-D3(BJ)": 3.8, "rev-vdW-DF2": 4.7, "RPBE": 1.4, "ωB97M-V": 3.5}, "spread_in_decades": 1.5}, {"celsius": 400, "log10_per_second": {"r²SCAN+rVV10": 5.2, "CCSD(T) on a cluster": 4.2, "HSE06-D3(BJ)": 4.8, "rev-vdW-DF2": 5.6, "RPBE": 2.8, "ωB97M-V": 4.5}, "spread_in_decades": 1.4}]}, {"of": "Backwards from the path's end over the saddle. The molecule can desorb instead, so this doesn't rank gases by how readily they react.", "rates": [{"celsius": 100, "log10_per_second": {"r²SCAN+rVV10": 2.0, "CCSD(T) on a cluster": -0.1, "HSE06-D3(BJ)": 1.4, "rev-vdW-DF2": 2.3, "RPBE": null, "ωB97M-V": 0.6}, "spread_in_decades": 2.4}, {"celsius": 200, "log10_per_second": {"r²SCAN+rVV10": 3.8, "CCSD(T) on a cluster": 2.2, "HSE06-D3(BJ)": 3.4, "rev-vdW-DF2": 4.1, "RPBE": null, "ωB97M-V": 2.7}, "spread_in_decades": 1.9}, {"celsius": 300, "log10_per_second": {"r²SCAN+rVV10": 5.0, "CCSD(T) on a cluster": 3.7, "HSE06-D3(BJ)": 4.7, "rev-vdW-DF2": 5.2, "RPBE": null, "ωB97M-V": 4.1}, "spread_in_decades": 1.5}, {"celsius": 400, "log10_per_second": {"r²SCAN+rVV10": 5.9, "CCSD(T) on a cluster": 4.7, "HSE06-D3(BJ)": 5.6, "rev-vdW-DF2": 6.1, "RPBE": null, "ωB97M-V": 5.1}, "spread_in_decades": 1.4}]}]}, "notes": ["Where two minima follow each other on the path, the saddle between them wasn't located. They can differ in conformation or in bonding.", "A separate search over sites and conformers found no product of this equation alone that lies more than 0.05 eV below this path's."], "states": {"about": "All of these are r²SCAN+rVV10's, unless a key names another method. An atom's number is its place in the cell, and a bonded neighbour is any atom within about 1.3 times the sum of the covalent radii, which at a saddle can be a mere contact. Energies count from the surface before the step, with any arriving gas far away. An imaginary wavenumber is from DFT's curvature along a direction that the optimiser's model gave, so its size is a lower limit. Stiff vibrations are the harmonic ones above 1300 cm⁻¹, of the atoms around the reacting bonds alone. A slab's gap and edges are those of the whole thin slab at its k-points, surface states and underside included, so they aren't the material's own. Where a molecule has no bound empty level, its LUMO is a state of its box. The dipole is the whole cell's, and is positive where its positive end is on top.", "in_order": [{"state": "the surface before the step", "is": "a minimum", "energy_eV": 0.0, "lengths_Å": {"H101–Cl114": 4.2, "B112–O104": 3.06, "O97–H101": 0.97, "H108–O97": 2.44, "B112–Cl114": 1.75, "O104–H108": 0.96}, "stiff_vibrations_per_cm": [1387, 3722, 3786], "bonded_neighbours_Å": {"O97": "H101 0.97, Si73 1.63", "H101": "O97 0.97", "O104": "H108 0.96, Si81 1.62", "H108": "O104 0.96", "B112": "O98 1.33, Cl114 1.75, Cl113 1.77", "Cl114": "B112 1.75"}, "bader_charges_e": {"O97": -1.46, "H101": 0.63, "O104": -1.45, "H108": 0.63, "B112": 2.25, "Cl114": -0.72}, "gap_eV": {"r²SCAN+rVV10": 6.59, "HSE06-D3(BJ)": 7.49}, "band_edges_from_the_vacuum_eV": {"r²SCAN+rVV10": {"highest_filled": -8.23, "lowest_empty": -1.64}, "HSE06-D3(BJ)": {"highest_filled": -8.93, "lowest_empty": -1.44}}, "dipole_e_Å": -0.19}, {"state": "the path's start", "is": "a minimum", "energy_eV": 0.0, "lengths_Å": {"H101–Cl114": 4.22, "B112–O104": 3.06, "O97–H101": 0.97, "H108–O97": 2.44, "B112–Cl114": 1.75, "O104–H108": 0.96}}, {"state": "intermediate 1", "is": "a minimum", "energy_eV": 0.31, "lengths_Å": {"H101–Cl114": 2.54, "B112–O104": 1.75, "O97–H101": 0.96, "H108–O97": 2.12, "B112–Cl114": 1.84, "O104–H108": 0.98}}, {"state": "the saddle", "is": "a saddle", "energy_eV": 0.79, "lengths_Å": {"H101–Cl114": 1.93, "B112–O104": 1.49, "O97–H101": 1.03, "H108–O97": 1.04, "B112–Cl114": 1.97, "O104–H108": 1.6}, "angles_deg": {"O97–H101–Cl114": 143, "B112–Cl114–H101": 96, "Cl114–B112–O104": 104, "H108–O104–B112": 110}, "imaginary_wavenumber_per_cm": 38, "stiff_vibrations_per_cm": [1637, 2423, 2790], "bonded_neighbours_Å": {"O97": "H101 1.03, H108 1.04, Si73 1.73", "H101": "O97 1.03", "O104": "B112 1.49, Si81 1.65", "H108": "O97 1.04", "B112": "O98 1.41, O104 1.49, Cl113 1.86, Cl114 1.97", "Cl114": "B112 1.97"}, "bader_charges_e": {"O97": -1.41, "H101": 0.64, "O104": -1.63, "H108": 0.67, "B112": 2.28, "Cl114": -0.68}, "gap_eV": {"r²SCAN+rVV10": 5.73, "HSE06-D3(BJ)": 6.64}, "dipole_e_Å": -0.63}, {"state": "the path's end", "is": "a minimum", "energy_eV": 0.12, "lengths_Å": {"H101–Cl114": 1.31, "B112–O104": 1.37, "O97–H101": 1.74, "H108–O97": 0.97, "B112–Cl114": 3.13, "O104–H108": 3.92}, "stiff_vibrations_per_cm": [1362, 2538, 3683], "bonded_neighbours_Å": {"O97": "H108 0.97, Si73 1.63", "H101": "Cl114 1.31", "O104": "B112 1.37, Si81 1.63", "H108": "O97 0.97", "B112": "O98 1.36, O104 1.37, Cl113 1.79", "Cl114": "H101 1.31"}, "bader_charges_e": {"O97": -1.45, "H101": 0.39, "O104": -1.66, "H108": 0.64, "B112": 2.36, "Cl114": -0.41}, "gap_eV": {"r²SCAN+rVV10": 6.25, "HSE06-D3(BJ)": 7.16}, "dipole_e_Å": -0.37}, {"state": "the surface after the step", "is": "a minimum", "lengths_Å": {"B112–O104": 1.36, "H108–O97": 0.96, "O104–H108": 3.82}, "stiff_vibrations_per_cm": [1375, 3789], "bonded_neighbours_Å": {"O97": "H108 0.96, Si73 1.62", "O104": "B112 1.36, Si81 1.64", "H108": "O97 0.96", "B112": "O98 1.36, O104 1.36, Cl113 1.79"}, "bader_charges_e": {"O97": -1.45, "O104": -1.65, "H108": 0.62, "B112": 2.36}, "gap_eV": {"r²SCAN+rVV10": 6.54, "HSE06-D3(BJ)": 7.52}, "band_edges_from_the_vacuum_eV": {"r²SCAN+rVV10": {"highest_filled": -8.21, "lowest_empty": -1.67}, "HSE06-D3(BJ)": {"highest_filled": -8.99, "lowest_empty": -1.46}}, "dipole_e_Å": -0.2}, {"state": "the leaving gas", "is": "a molecule of HCl", "lengths_Å": {"H101–Cl114": 1.28}, "stiff_vibrations_per_cm": [2970], "bonded_neighbours_Å": {"H101": "Cl114 1.28", "Cl114": "H101 1.28"}, "bader_charges_e": {"H101": 0.29, "Cl114": -0.29}, "homo_lumo_gap_eV": {"r²SCAN+rVV10": 7.77, "HSE06-D3(BJ)": 8.29}}]}, "structures": {"about": "Positions in Å of the reacting groups and the atoms that hold them, with the vacuum along +z. The slab is periodic in its plane, so two bonded atoms may be printed a cell apart. The minima and saddles are r²SCAN+rVV10's.", "the path's start": "Si73 4.95 7.50 12.38; Si81 5.03 12.26 12.76; O97 5.20 8.20 13.83; O98 1.35 11.31 13.81; H101 6.10 8.16 14.16; O104 4.78 11.52 14.18; H108 4.99 10.59 14.26; B112 1.87 11.07 15.02; Cl113 2.02 12.43 16.15; Cl114 2.35 9.48 15.57", "the saddle": "Si73 4.80 7.57 12.28; Si81 4.91 12.20 12.67; O97 4.79 8.57 13.70; O98 1.89 11.27 13.75; H101 4.10 8.52 14.46; O104 4.37 11.14 13.81; H108 4.79 9.61 13.62; B112 3.07 11.23 14.54; Cl113 3.09 12.70 15.68; Cl114 3.00 9.60 15.63", "the path's end": "Si73 4.96 7.50 12.38; Si81 4.91 12.37 12.70; O97 5.22 8.05 13.89; O98 1.88 11.34 13.78; H101 3.96 8.53 14.99; O104 4.29 11.66 14.03; H108 6.14 8.20 14.16; B112 2.99 11.75 14.45; Cl113 2.69 12.64 15.97; Cl114 2.94 8.89 15.73"}, "run_times": ["search for the lowest product with the learned potential PET-MAD and D3(BJ), 2 runs (114 to 116 atoms): 298 to 556 s each on 16 vCPUs (AMD EPYC, Intel Xeon).", "first guesses at the step's saddles with the learned potential PET-MAD and D3(BJ), 2 runs (114 to 116 atoms): 311 to 488 s each on 16 vCPUs (AMD EPYC).", "relaxations with a learned potential, and not DFT, 2 runs (112 to 114 atoms): 15 to 35 s each on one shared H100.", "checks of the proposed structures with the learned potential PET-MAD and D3(BJ), 3 runs (114 to 116 atoms): 36 to 164 s each on 8 vCPUs (AMD EPYC, Intel Xeon).", "r²SCAN+rVV10 relaxation in our DFT code, with the learned potential PET-MAD choosing the steps, 11 runs (112 to 114 atoms): 25 to 106 s each on 16 vCPUs (AMD EPYC, Intel Xeon).", "r²SCAN+rVV10 single point in our DFT code, with a search for lower electronic states, 15 runs (112 to 114 atoms): 36 to 230 s each on 16 vCPUs (AMD EPYC, Intel Xeon).", "r²SCAN+rVV10 relaxation of a molecule in our DFT code, with the learned potential PET-MAD choosing the steps, 2 runs (2 to 4 atoms): 16 to 46 s each on 8 vCPUs (AMD EPYC, Intel Xeon).", "r²SCAN+rVV10 single point of a molecule in our DFT code, with a search for lower electronic states, 2 runs (2 to 4 atoms): 18 to 44 s each on 8 vCPUs (AMD EPYC, Intel Xeon).", "search for the step's paths with the learned potential PET-MAD and D3(BJ) (114 atoms): 2,084 s on 16 vCPUs (Intel Xeon).", "searches for saddles and their ends with a learned potential, and not DFT, 3 runs (114 atoms): 37 to 317 s each on one shared H100.", "turning groups about their bonds, with no energies: 3 s on 4 vCPUs (AMD EPYC).", "r²SCAN+rVV10 search for saddles and their ends in our DFT code, with the learned potential PET-MAD choosing the steps (114 atoms): 1,516 s on 16 vCPUs (AMD EPYC).", "rev-vdW-DF2 single point of a molecule in our DFT code, with a search for lower electronic states (2 atoms): 15 s on 8 vCPUs (AMD EPYC 9755).", "RPBE single point of a molecule in our DFT code, with a search for lower electronic states (2 atoms): 6 s on 8 vCPUs (AMD EPYC 9755).", "HSE06-D3(BJ) single point of a molecule in our DFT code, with a search for lower electronic states (2 atoms): 10 s on 8 vCPUs (AMD EPYC 9755).", "ωB97M-V single point of a molecule in our DFT code, with a search for lower electronic states (2 atoms): 43 s on 8 vCPUs (AMD EPYC 9755).", "rev-vdW-DF2 single point in our DFT code, with a search for lower electronic states (114 atoms): 45 s on 16 vCPUs (AMD EPYC).", "RPBE single point in our DFT code, with a search for lower electronic states (114 atoms): 34 s on 16 vCPUs (AMD EPYC).", "HSE06-D3(BJ) single point in our DFT code, with a search for lower electronic states (114 atoms): 15 s on one H200.", "ωB97M-V single point in our DFT code, with a search for lower electronic states (114 atoms): 30 s on one H200.", "rev-vdW-DF2 single points on 3 structures in our DFT code, with a search for lower electronic states (114 atoms): 403 s on 16 vCPUs (Intel Xeon).", "RPBE single points on 3 structures in our DFT code, with a search for lower electronic states (114 atoms): 93 s on 16 vCPUs (Intel Xeon).", "HSE06-D3(BJ) single points on 3 structures in our DFT code, with a search for lower electronic states (114 atoms): 41 s on one H100.", "ωB97M-V single points on 3 structures in our DFT code, with a search for lower electronic states (114 atoms): 73 s on one H100.", "r²SCAN+rVV10 force constants by finite differences in our DFT code, 4 runs (112 to 114 atoms): 549 to 1,761 s each on 16 vCPUs (AMD EPYC, Intel Xeon, Intel Xeon 6975P-C).", "r²SCAN+rVV10 force constants by finite differences in our DFT code (2 atoms): 32 s on 8 vCPUs (AMD EPYC 9755).", "single points of a molecule or a capped cluster in HSE06-D3(BJ), ωB97M-V, r²SCAN+rVV10, in a triple-zeta basis, in our DFT code, 5 runs (2 to 17 atoms): 2 to 12 s each on 8 vCPUs (AMD EPYC 9755).", "CCSD(T) of a molecule or a capped cluster in a triple-zeta basis, with MP2 in a quadruple-zeta one, in our DFT code, 4 runs (15 to 17 atoms): 65 to 291 s each on 16 vCPUs (AMD EPYC 9755, Intel Xeon).", "CCSD(T) of a molecule or a capped cluster in a triple-zeta basis, with MP2 in a quadruple-zeta one, in our DFT code (2 atoms): 2 s on 8 vCPUs (AMD EPYC 9755)."]}